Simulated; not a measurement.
{"formula": "MoMnGaC", "space_group": "P-6m2", "property": "magnetic moments under pressure", "method": {"name": "r²SCAN, from cells of slightly less and more volume with the shape and atoms relaxed, at 0 K", "program": "dft", "known_error": "In our tests of r²SCAN on three strongly magnetic metals, the net moment's fall with pressure was within 12% of the measured one in two of them, but three times too small in YFe₂, and in 29 crystals whose d ln m/d ln V was 1 or more, another meta-GGA found no magnetic order in half, and typically differed by a factor of two in the rest."}, "notes": ["The remaining notes are on the crystal's structure and ground state.", "r²SCAN can give a metal moments that are too large, or that the real one lacks, and can choose the wrong order."], "values": {"log_moment_slope_with_log_volume": 2.21, "hydrostatic_bulk_modulus_GPa": 150}, "structure": {"cell": {"a": 2.981, "c": 12.835}, "sites": [["Mo", "2g", 0, 0, 0.3323], ["Mn", "2h", "1/3", "2/3", 0.1577], ["Ga", "1a", 0, 0, 0], ["Ga", "1d", "1/3", "2/3", 0.5], ["C", "2i", "2/3", "1/3", 0.2366]], "relaxed_in": "r²SCAN", "starting_structure": "a calculated one from the Open Quantum Materials Database"}, "ground_state": {"method": "r²SCAN", "program": "dft", "energy_above_hull_meV_per_atom": 65, "magnetic_order": "antiferromagnetic"}, "notes_on_the_results": {"notes": ["With 2% less and more volume (steps of 0.02 in ln V), and the shape and atoms relaxed, in the same magnetic order, the pressure changes by +3.27 and −2.71 GPa, which is a bulk modulus of 150 GPa. Each 1% of volume changes a by 0.37% and c by 0.26%.", "The integral of the spin density's size, which is 0.83 μB per atom, changes by −4.14% when squeezed and by +4.68% when stretched, so d ln m/d ln V is 2.21."]}, "run_times": {"this_property": ["r²SCAN relaxation in a fixed cell, 5 runs (8 atoms, 1,156 k-points, spin-polarised): from 32 s to 78 s (both of those: 4 steps) on 16 vCPUs (Intel Xeon), summing to 4.0 min."]}}